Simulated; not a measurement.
{"subject": "Segregation of Bi to the coincidence interface of Cu(111) with β-Si3N4(0001)", "series": ["Guests at the coincidence interface of Cu(111) with β-Si3N4(0001), in which the guest changes", "Bi at the interfaces of Cu (fcc), in which the other material or the faces that meet changes"], "method": "Plane-wave PAW r²SCAN, at a cutoff of 510 eV, with no spin–orbit coupling, zero-point energy or entropy. The periodic cell has 116 sites and one guest for every 0.50 nm² of the interface, 7.6 Å from its images. Its size is fixed, and its second interface, whose atoms are held, is 14.0 Å away across the Cu. The learned potential PET-MAD proposed forms at the interface from 20 starts. r²SCAN relaxed 5 of those forms, mostly the likeliest to be lowest. The perfect crystal, in a cell of 108 sites, was searched likewise. The starts had the guest both on sites and in holes, and an atom that it replaces goes to the perfect crystal. A guest beside a vacancy wasn't tried, and a large one may lie lower there. Nor was it tried on the sites of the Si3N4 or inside that, where it may lie lower. Relaxations ran to 0.015 eV/Å, looser than the program's default, on 6 k-points with a Gaussian smearing of 0.25 eV. Each energy is a single point on 42 k-points, at a smearing of 0.15 eV, with a search for lower electronic states, extrapolated to no smearing. In those the program solves a few k-points and interpolates to the rest, which isn't its default, and the search's trials take a coarser mesh. The other cells' meshes are about as dense. The other methods are such single points on r²SCAN's lowest structures, scaled to their own volume of Cu: PBEsol (480 eV, lengths × 0.9964) and RPBE (480 eV, lengths × 1.0269). Neighbours are an element's atoms up to 1.25 times as far as its nearest. A segregation energy is a form's energy less that of the guest's lowest form in the perfect crystal, so a negative one means that the interface binds it. Whether the guest would dissolve or precipitate isn't tested.", "known_errors": "In our tests on 6 cases at interfaces, twice the area moved the lowest segregation energy by 0.04 eV on average (8% of the mean size, and at most 0.11 eV), and the change in the work of separation by 0.07 eV on average (8% of the mean size, and at most 0.18 eV). Harder searches on other potentials found a form over 0.05 eV lower, in the bulk or at the interface, in none of 20 random cases, and on the faces in 4 of 20. None of those tests had a compound wire or SiO2. ", "lab_check": "Too few measurements could be compared to pass or fail our segregation energies at interfaces. Against the only one, a loosely measured enthalpy at Al's interface with Al₂O₃, r²SCAN bound the guest too weakly, by 57% of the measured size.", "clean_interface": {"method": "r²SCAN", "surface_cells_of_wire_and_partner": [9, 1], "angle_between_their_shortest_lattice_vectors_deg": 0.0, "wire_strain_percent": 0, "partner_principal_strains_percent": [-0.3, -0.3], "wire_thickness_A": 14.0, "partner_thickness_A": 11.8, "wire_atoms_in_a_full_layer": 9, "wire_atoms_added_at_the_interface": -3, "wires_outer_layers": [{"atoms": 6, "spacing_from_the_partners_first_layer_A": 1.36}], "pairs_across_the_interface": {"Cu-N": {"shortest_A": 2.0, "within_2.44_A": {"pairs_per_nm2": 12.0, "mean_A": 2.01}}, "Cu-Si": {"shortest_A": 2.43, "within_2.92_A": {"pairs_per_nm2": 12.0, "mean_A": 2.51}}}, "work_of_separation_J_m2": 2.74, "parted_face": "The faces keep the interface's own arrangement or number of atoms, so they aren't both perfect.", "work_of_adhesion_against_a_perfect_face_J_m2": 2.17, "work_of_parting_one_layer_within_the_wire_J_m2": 2.68, "found_by": "learned potentials' searches over translations and the number of the wire's atoms, with the lowest forms relaxed in r²SCAN. The orientation and termination were chosen, and the interface was kept sharp."}, "in_the_perfect_crystal": [{"form": "in place of Cu", "r²SCAN": {"site_without_the_guest": {"neighbours": "12 Cu at a mean 2.53 Å", "Voronoi_volume_A3": 11.4}, "guest_to_neighbours_A": {"Cu": [2.67, 2.67, 2.67, 2.67, 2.67, 2.67, 2.67, 2.67, 2.67, 2.67, 2.67, 2.67]}, "guest_Voronoi_volume_A3": 13.4, "largest_move_of_the_host_A": 0.14, "guest_Bader_charge_e": 0.14, "guest_Hirshfeld_moment_muB": 0.0}, "PBEsol": {"guest_Hirshfeld_moment_muB": 0.0}, "RPBE": {"guest_Hirshfeld_moment_muB": 0.0}}], "at_the_interface": [{"form": "in place of Cu, 2.8 Å from the plane (the roomiest site)", "such_places_per_nm2": 6.02, "r²SCAN": {"site_without_the_guest": {"neighbours": "10 Cu at a mean 2.51 Å", "Voronoi_volume_A3": 13.0}, "guest_off_that_site_A": 0.42, "guest_to_neighbours_A": {"Cu": [2.58, 2.6, 2.62, 2.63, 2.65, 2.69, 2.71, 2.86, 2.87, 2.89], "N": [3.2, 3.61], "Si": [3.4, 3.56]}, "guest_Voronoi_volume_A3": 15.7, "largest_move_of_the_host_A": 0.34, "guest_Bader_charge_e": 0.25, "guest_Hirshfeld_moment_muB": 0.0, "segregation_energy_eV": -0.95}, "PBEsol": {"guest_Hirshfeld_moment_muB": 0.0}, "RPBE": {"guest_Hirshfeld_moment_muB": 0.0}}, {"form": "in place of Cu, 2.7 Å from the plane", "such_places_per_nm2": 6.02, "r²SCAN": {"site_without_the_guest": {"neighbours": "11 Cu at a mean 2.53 Å", "Voronoi_volume_A3": 12.3}, "guest_off_that_site_A": 0.32, "guest_to_neighbours_A": {"Cu": [2.55, 2.56, 2.57, 2.62, 2.64, 2.69, 2.71, 2.72, 2.78, 2.78, 2.85], "Si": [3.39]}, "guest_Voronoi_volume_A3": 14.4, "largest_move_of_the_host_A": 0.3, "guest_Bader_charge_e": 0.16, "guest_Hirshfeld_moment_muB": 0.0, "segregation_energy_eV": -0.3}}, {"form": "in place of Cu, 0.7 Å from the plane", "such_places_per_nm2": 6.02, "r²SCAN": {"site_without_the_guest": {"neighbours": "1 N at a mean 2.01 Å, 7 Cu at a mean 2.57 Å and 3 Si at a mean 2.94 Å", "Voronoi_volume_A3": 12.8}, "guest_to_neighbours_A": {"N": [2.38], "Cu": [2.57, 2.59, 2.63, 2.66, 2.68, 2.8, 2.8], "Si": [2.85, 3.31, 3.37, 3.5]}, "guest_Voronoi_volume_A3": 15.5, "largest_move_of_the_host_A": 0.31, "guest_Bader_charge_e": 0.46, "guest_Hirshfeld_moment_muB": 0.0, "segregation_energy_eV": -0.22}}, {"form": "in place of Cu, 2.7 Å from the plane (the tightest site)", "such_places_per_nm2": 6.02, "r²SCAN": {"site_without_the_guest": {"neighbours": "12 Cu at a mean 2.53 Å", "Voronoi_volume_A3": 11.4}, "guest_to_neighbours_A": {"Cu": [2.59, 2.6, 2.62, 2.62, 2.62, 2.64, 2.65, 2.68, 2.68, 2.7, 2.7, 2.7]}, "guest_Voronoi_volume_A3": 13.2, "largest_move_of_the_host_A": 0.19, "guest_Bader_charge_e": 0.07, "guest_Hirshfeld_moment_muB": 0.0, "segregation_energy_eV": 0.06}}, {"form": "in place of Cu, 0.7 Å from the plane", "such_places_per_nm2": 6.02, "r²SCAN": {"site_without_the_guest": {"neighbours": "1 N at a mean 2.00 Å, 7 Cu at a mean 2.52 Å and 2 Si at a mean 2.69 Å", "Voronoi_volume_A3": 12.2}, "guest_to_neighbours_A": {"N": [2.37], "Cu": [2.57, 2.58, 2.62, 2.66, 2.66, 2.69, 2.7], "Si": [2.6, 3.23]}, "guest_Voronoi_volume_A3": 14.8, "largest_move_of_the_host_A": 0.38, "guest_Bader_charge_e": 0.26, "guest_Hirshfeld_moment_muB": 0.0, "segregation_energy_eV": 0.09}}], "lowest_form": {"segregation_energy_eV": {"r²SCAN": -0.95, "PBEsol": -0.95, "RPBE": -0.9}, "agreement": "The methods agree on the sign. In r²SCAN, PBEsol and RPBE the interface binds the guest. They span 0.05 eV, or 5% of the largest."}, "cohesion": {"method": "The cell is parted between its two materials by 13 Å of vacuum, with a dipole correction, and relaxed. The change in the work of separation is the guest's energy on the faces less that in its lowest form at the interface (Rice and Wang's measure), so a positive one strengthens it and a negative one embrittles it. This is ideal brittle parting, with no plasticity, and it matters only as far as the guest gathers there. r²SCAN relaxed 5 of the potential's forms on the faces. Some places that would also draw an added Cu atom out of the perfect crystal aren't counted for an added guest. The two materials stay joined at the cell's second interface.", "lab_check": "This sort missed its lab check, of the sign of a guest's effect on adhesion. With the guest in the lowest form that counted on either face, r²SCAN (in some cases r²SCAN+rVV10) had the right sign in 12 of 13 cases where it lowers a measured adhesion, and in 6 of 11 where it raises one (3 of 11 before we found values on oxides' faces unsound, and stopped counting them). With the guest kept on the wire's face those were 9 of 13 and 9 of 11. Most of the measurements are loose, and a bare face can be far more reactive than a real one.", "doubts": ["Some of these results are doubtful; see the notes after them."], "with_the_guest_on_the_face_of_the_wire": {"form": "in place of Cu, 0.6 Å beyond the outermost plane of the face of Cu", "r²SCAN": {"site_without_the_guest": {"neighbours": "7 Cu at a mean 2.48 Å"}, "guest_off_that_site_A": 0.71, "guest_to_neighbours_A": {"Cu": [2.67, 2.68, 2.78, 2.78, 2.8, 3.06, 3.07]}, "largest_move_of_the_host_A": 0.08, "guest_Bader_charge_e": 0.08, "guest_Hirshfeld_moment_muB": 0.0, "change_in_work_function_eV": -0.01, "segregation_energy_eV": -3.12}, "PBEsol": {"guest_Hirshfeld_moment_muB": 0.0}, "RPBE": {"guest_Hirshfeld_moment_muB": 0.0}, "change_in_work_of_separation_eV_per_guest": {"r²SCAN": -2.18, "PBEsol": -2.02, "RPBE": -1.58}, "at_this_coverage": {"r²SCAN": {"J_m2": -0.7, "percent_of_the_clean_work": -25.6}}, "agreement": "The methods agree on the sign. In r²SCAN, PBEsol and RPBE it lowers the work of separation of the interface. They span 0.60 eV, or 28% of the largest."}, "with_the_guest_on_the_face_of_the_other_material": {"form": "added, 1.5 Å beyond the outermost plane of the face of Si3N4", "r²SCAN": {"guest_to_neighbours_A": {"N": [2.23], "Si": [2.69, 3.3]}, "largest_move_of_the_host_A": 0.39, "guest_Bader_charge_e": 0.51, "guest_Hirshfeld_moment_muB": 0.85, "change_in_work_function_eV": -1.0}, "PBEsol": {"guest_Hirshfeld_moment_muB": 0.81}, "RPBE": {"guest_Hirshfeld_moment_muB": 0.85}, "at_this_coverage": {"r²SCAN": {"J_m2": -0.39, "percent_of_the_clean_work": -14.1}}}, "notes_on_the_results": {"doubts": ["The clean Cu parts more easily within itself, so this isn't where the joint would break, and its own atoms may also gain by staying on the other face.", "So its faces are metastable, and the value of a guest that disturbs them is unsure by up to about 0.7 eV.", "The bare Si3N4 is rough and soft. "]}}, "structure": {"about": "The lowest form at the interface, relaxed in r²SCAN, in Å, from the guest outwards. The interface is normal to z.", "cell": [[7.585, 0.0, 0.0], [-3.792, 6.569, 0.0], [0.0, 0.0, 25.863]], "atoms": "Bi 0.00 0.00 0.00; Cu -2.54 -0.03 -0.48; Cu -1.23 2.23 -0.50; Cu -1.20 -2.31 -0.36; Cu 1.41 2.19 -0.36; Cu 1.62 -0.92 1.89; Cu 1.42 -2.26 -0.35; Cu 2.69 -0.08 -0.35; Cu -1.18 0.70 -2.51; Cu 0.11 -1.51 -2.43; Cu 1.38 0.68 -2.44; N -1.04 0.60 2.97; Cu 0.13 -2.90 1.72; Si -0.78 -1.14 3.11; Si 0.31 1.73 3.09; N 1.67 0.65 3.13; Cu 2.91 1.36 1.71; Cu -2.43 -1.53 -2.45; Cu 0.12 2.87 -2.46; Cu 2.65 -1.52 -2.46; Si -2.68 1.22 3.09; Cu -3.68 2.15 -0.37; N -2.41 -1.73 3.13; Cu 3.89 -2.25 -0.33; Cu -3.71 0.69 -2.48; Cu 2.74 -3.17 1.70; Cu -2.45 2.89 -2.48; Cu 4.14 -0.78 1.69; Cu -1.14 -0.79 -4.51; Cu 0.12 1.40 -4.51; Cu 1.38 -0.79 -4.51; N -0.03 -1.61 4.61; N -2.41 2.94 3.12; Si 2.52 0.15 4.55; N 0.33 2.61 4.60; Cu -2.41 1.40 -4.53; Cu 0.11 -2.97 -4.50; Cu 2.64 1.40 -4.51; Si 1.36 -2.64 4.55; N 2.72 -1.57 4.45; N -3.47 0.82 4.59; Cu 2.65 -2.99 -4.52; Cu 3.92 -0.79 -4.52; N -1.06 0.61 5.99; Si -0.87 -1.11 6.03; Cu -4.95 2.87 -2.46; Si 0.32 1.65 6.03; N 1.72 0.63 6.02; Cu 5.19 -3.15 1.72; Cu 0.12 -0.07 -6.60; Si 4.32 -2.24 4.55; Si -2.64 1.29 6.03; N -2.45 -1.80 6.02; Cu -1.12 2.09 -6.59; Cu -2.37 -0.07 -6.59; Cu -1.12 -2.26 -6.55; Cu 1.40 2.12 -6.55; Cu 2.66 -0.07 -6.56; Cu 1.40 -2.27 -6.56; N -2.46 3.01 6.02; Cu 5.18 -2.98 -4.51; N -0.07 -1.59 7.48; Cu -3.65 2.11 -6.55; Si 2.53 0.14 7.47; N 0.34 2.59 7.48; Cu 3.94 -2.27 -6.56; Si 1.34 -2.60 7.47; N 2.72 -1.57 7.45; N -3.48 0.85 7.48; Cu 1.38 0.67 -8.60; Cu 0.16 -1.54 -8.62; Si 4.31 -2.26 7.47; Cu -1.10 0.64 -8.89; N -1.07 0.62 8.93; Cu -2.32 -1.54 -8.59; Si -0.87 -1.10 8.93; Cu 0.15 2.82 -8.61; Si 0.31 1.65 8.93; N 1.71 0.64 8.92; Cu 2.69 -1.55 -8.58; Cu -2.37 2.78 -8.59; Cu -3.61 0.63 -8.61; Si -2.66 1.30 8.93; N -2.45 -1.80 8.92; N -2.48 3.02 8.92; Cu -4.89 2.83 -8.56; N -0.07 -1.58 10.38; Si 2.52 0.15 10.37; Cu 1.44 -0.72 -10.58; N 0.32 2.59 10.38; Si 1.32 -2.59 10.37; N 2.71 -1.57 10.38; Cu 2.66 1.38 -10.56; N -3.49 0.85 10.38; Cu 0.19 -3.08 -10.56; Cu -1.02 -0.91 -10.94; Cu 0.21 1.45 -10.94; Cu -2.44 1.33 -10.94; Cu 2.61 -3.08 -10.58; Cu 4.08 -0.89 -10.58; Si 4.30 -2.26 10.36; Si -0.87 -1.09 11.86; N 1.69 0.64 11.80; N -1.08 0.62 11.89; Si 0.29 1.66 11.86; Cu 5.28 -2.99 -10.56; N -2.46 -1.78 11.80; Si -2.67 1.30 11.86; N -2.48 3.02 11.80; N -0.07 -1.58 -12.58; N 0.32 2.61 -12.58; Si 2.51 0.19 -12.62; Si 1.29 -2.61 -12.62; N 2.71 -1.56 -12.61; N -3.50 0.85 -12.58; Si 4.33 -2.27 -12.62"}, "run_times": ["relaxations with the learned potential PET-MAD, which propose the guest's sites, 3 runs (108 to 116 atoms): 131 to 253 s each on 16 vCPUs (AMD EPYC).", "r²SCAN relaxation, 18 runs (108 to 117 atoms): 95 to 857 s each on 8 vCPUs (AMD EPYC, Intel Xeon).", "r²SCAN single point, with a search for lower electronic states, in the DFT code, 3 runs (108 to 116 atoms): 29 to 62 s each on one H200.", "r²SCAN single point, with a search for lower electronic states, in the DFT code, 11 runs (108 to 117 atoms): 458 to 3,608 s each on 16 vCPUs (AMD EPYC, AMD EPYC 9755, Intel Xeon).", "PBEsol stresses of the perfect crystal, for its lattice, in the DFT code (1 atoms): 4 s on 16 vCPUs (AMD EPYC).", "PBEsol single point, with a search for lower electronic states, in the DFT code, 5 runs (108 to 117 atoms): 337 to 2,070 s each on 16 vCPUs (AMD EPYC, Intel Xeon).", "PBEsol single point, with a search for lower electronic states, in the DFT code, 2 runs (108 to 116 atoms): 22 to 25 s each on one H200.", "RPBE stresses of the perfect crystal, for its lattice, in the DFT code (1 atoms): 5 s on 16 vCPUs (AMD EPYC).", "RPBE single point, with a search for lower electronic states, in the DFT code, 5 runs (108 to 117 atoms): 251 to 1,270 s each on 16 vCPUs (AMD EPYC, Intel Xeon).", "RPBE single point, with a search for lower electronic states, in the DFT code (108 atoms): 30 s on one H100.", "RPBE single point, with a search for lower electronic states, in the DFT code, 2 runs (116 atoms): 24 to 31 s each on one H200.", "r²SCAN relaxation (117 atoms): 616 s on 16 vCPUs (Intel Xeon).", "PBEsol single point, with a search for lower electronic states, in the DFT code (116 atoms): 34 s on one H100."]}